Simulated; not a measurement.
{"formula": "Sc4PdCu2Ag", "space_group": "R-3m", "property": "optical response and colour of a metal", "method": {"name": "r²SCAN", "program": "dft", "known_error": "In our tests on 21 metals, its reflectance near 633 nm missed the measured one by 4 percentage points in the median, but by 19 to 28 in copper, TiN and AuAl₂, and in an earlier test by 38 in VN."}, "notes": ["The spectrum is that of independent particles, without local fields or spin–orbit coupling. The free electrons' damping isn't calculated, but taken as 0.1 eV. The transitions between bands are smeared by 0.1 eV, and their lifetimes, which would smooth peaks and dips, are left out.", "A reflectance is a flat surface's at normal incidence, and the colour is that of its mirror reflection in daylight. They and ε are means over polarisations. The film is free-standing and has that mean ε, and the sunlight is AM1.5G. The sphere is far smaller than the wavelength, and a value for a range is a mean over photon energy. The dip is the lowest clear local minimum from 390 to 750 nm, and its place is only rough.", "r²SCAN puts the filled d bands of Cu too high, so any transitions from them begin too low, in a true metal by some tenths of an eV.", "The lowest plasmon is taken as the first energy at which ε₁ rises through zero with an ε₂ under 2, or under 5 if that zero is sharp. The strongest peak of energy loss can lie far higher. Over 8 eV ε₁ often grazes zero, so the plasmon can be many eV wide, and another zero could have counted. Its energy hasn't been tested against measurement."], "structure": {"cell": {"a": 4.666, "c": 22.867}, "sites": [["Sc", "6c", 0, 0, 0.1222], ["Sc", "6c", 0, 0, 0.3725], ["Pd", "3a", 0, 0, 0], ["Cu", "6c", 0, 0, 0.2475], ["Ag", "3b", 0, 0, 0.5]], "relaxed_in": "r²SCAN", "starting_structure": "a calculated one from the Alexandria database"}, "values": {"unscreened_plasma_energy_of_free_electrons_eV": 5.04, "least_unscreened_plasma_energy_over_polarisations_eV": 4.97, "polarisation_of_plasmon_and_onset": "none, as they are those of the mean ε", "lowest_plasmon_eV": 12.14, "interband_onset_eV": null, "reflectance_percent": {"450 nm": 28, "550 nm": 37, "633 nm": 52, "650 nm": 54}, "permittivity_at_633_nm": {"ε1": -4.0, "ε2": 6.7}, "dip_in_reflectance": {"wavelength_nm": 480, "reflectance_percent": 26}, "interband_ε2": {"0.5 eV": 71, "0.75 eV": 20, "1 eV": 9.9, "1.25 eV": 5.5, "1.5 eV": 6.7, "2 eV": 6.1, "3 eV": 7.5, "5 eV": 8.6}, "plasmonic_quality_−ε1/ε2_at_633_nm": 0.6, "colour_CIELAB": {"L*": 68, "a*": 11, "b*": 15, "C*": 18}, "sunlight_absorbed_by_an_opaque_piece_percent": 39, "daylight_through_a_10_nm_film_percent": 56, "width_of_hyperbolic_range_eV": 0.0, "absorption_of_a_small_sphere_in_water_um2_per_um3": {"400 to 700 nm": 28, "700 to 1350 nm": 8.6}, "mean_interband_ε2_from_800_to_2500_nm": 16}, "ground_state": {"method": "r²SCAN", "program": "dft", "energy_above_hull_meV_per_atom": 14, "magnetic_order": "none"}, "notes_on_the_results": {"notes": ["The free electrons' plasma energy is 5.04 eV (5.1 across c and 5.0 along c). The mean ε₁ first rises through zero at 2.36 eV, but with an ε₂ of 5.3 that is too damped to count as a plasmon. The lowest zero that is sharp, or has little loss, is the plasmon at 12.14 eV.", "Up to 8 eV, the mean ε₂ of the transitions between bands has local peaks of 7.5 at 1.7 eV, 9.4 at 3.9 eV and 9.0 at 5.2 eV. It is already over 1 at 0.3 eV, the lowest energy that is looked at, so no onset is given. A clear window, in which it stays under 1 just above the plasmon, is looked for only where the plasmon lies under 5 eV.", "Between 0.5 and 5 eV, a small sphere of it in water absorbs with its most prominent peak at 2.12 eV, where its cross-section for each volume is 38 μm² per μm³ and ε is −2.3 + 5.6i. By 5 eV that cross-section has risen further, to 48. The sphere's plasmon needs ε₁ near −3.5 and a small ε₂."]}, "run_times": {"this_property": ["r²SCAN single point with independent-particle optics (8 atoms, 500 k-points, 129 bands, k·p interpolation between the k-points): 81 s on 4 vCPUs (AMD EPYC)."]}}